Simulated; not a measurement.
{"formula": "C12H16F6N2O4V2", "space_group": "P-1", "property": "Bader charges", "method": {"name": "r²SCAN+rVV10, with Bader's analysis of the density", "program": "our DFT code", "known_error": "In our tests on over 100 crystals, our DFT code's and VASP's mean charges of an element differed by 0.01 e in the median, and by about 0.3 e at most, in perchlorates, where our DFT code's match a calculation with all the electrons."}, "notes": ["Sites are numbered by element in the order of the structure's list, and are given only where an element's atoms differ by 0.05 e or more.", "A Bader charge is not an oxidation state: in a salt it's usually smaller, and in an alloy it also counts how the atoms share the space.", "Our own script averages the atoms' charges, and gives any maximum of the density on a bond between two like atoms of a non-metal or metalloid to those atoms.", "The remaining notes are on the crystal's structure and ground state.", "Without a U, the gap in r²SCAN+rVV10 of a compound with moments on an open d shell can be several times too narrow.", "r²SCAN+rVV10 can choose the wrong magnetic order, or give one to a crystal that really has none."], "structure": {"cell": {"a": 3.851, "b": 10.266, "c": 11, "alpha": 63.05, "beta": 82.94, "gamma": 87.03}, "sites": [["N", "2i", 0.1423, 0.2559, 0.0795], ["H", "2i", 0.082, 0.4257, 0.133], ["H", "2i", 0.0728, 0.3906, 0.4686], ["H", "2i", 0.1989, 0.0814, 0.0338], ["H", "2i", 0.1747, 0.0828, 0.7523], ["H", "2i", 0.3089, 0.3213, -0.0077], ["H", "2i", 0.307, 0.7192, 0.6541], ["H", "2i", 0.4691, 0.3908, 0.4753], ["H", "2i", 0.4637, 0.8821, 0.4518], ["V", "2i", 0.3303, 0.6598, 0.2502], ["C", "2i", 0.0092, 0.3138, 0.1631], ["C", "2i", 0.0773, 0.1176, 0.107], ["C", "2i", 0.1269, 0.971, 0.7742], ["C", "2i", 0.1961, 0.7698, 0.7173], ["C", "2i", 0.2623, 0.9167, 0.6819], ["C", "2i", 0.4593, 0.0147, 0.5538], ["O", "2i", 0.2935, 0.4271, 0.4098], ["O", "2i", 0.3482, 0.8264, 0.1363], ["F", "2i", 0.175, 0.3769, 0.723], ["F", "2i", 0.2613, 0.6944, 0.4117], ["F", "2i", 0.409, 0.5737, 0.127]], "relaxed_in": "r²SCAN+rVV10", "starting_structure": "a measured one from the Crystallography Open Database"}, "values": {"mean_charges_e": {"N": -1.38, "H": 0.32, "V": 2.21, "C": 0.16, "O": -1.06, "F": -0.75}, "charges_of_unlike_sites_e": {"H1": 0.19, "H2": 0.64, "H3": 0.18, "H4": 0.13, "H5": 0.56, "H6": 0.13, "H7": 0.64, "H8": 0.1, "C1": 0.47, "C2": 0.5, "C3": 0.02, "C4": 0.01, "C5": 0.0, "C6": -0.03, "O1": -1.27, "O2": -0.85}, "mean_basin_volumes_Å3": {"N": 13.2, "H": 3.9, "V": 7.2, "C": 10.5, "O": 16.8, "F": 14.8}}, "ground_state": {"method": "r²SCAN+rVV10", "program": "our DFT code", "energy_above_hull_meV_per_atom": 151, "magnetic_order": "antiferromagnetic"}, "run_times": {"this_property": ["Our DFT code, r²SCAN+rVV10 single point with Bader charges (84 atoms, 60 k-points, spin-polarised): 1.7 min on 16 vCPUs (AMD EPYC)."]}}